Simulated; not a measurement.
{"title": "A matched pair for the selective deposition of Mo: MoCl₅, with SiMe₃(NMe₂) as the inhibitor, on Mo(110) and on TiO₂", "precursor": "MoCl₅ [molybdenum pentachloride]", "inhibitor": "SiMe₃(NMe₂) [(dimethylamino)trimethylsilane]", "co-reactant": "H₂ [hydrogen]", "series": ["Selective deposition: MoCl₅ [molybdenum pentachloride], after each inhibitor, on two surfaces. The first is bare Mo(110), and the second is amorphous TiO₂ with 4.1 OH per nm²", "Selective deposition: MoCl₅ [molybdenum pentachloride], after SiMe₃(NMe₂) [(dimethylamino)trimethylsilane], on two surfaces. The first is bare Mo(110), and the second is each member in turn"], "method": "Plane-wave PAW DFT, on periodic slabs. Learned potentials quenched any glass and proposed the poses and paths, and r²SCAN+rVV10 refined the lowest, so it gives the structures, bond lengths and charges. The other functionals' energies are single points on those structures, with hybrids only where the slab has a gap. A lower pose or path may exist, and only a few sorts of first reaction were searched. On a layer those were up to three sorts at what is left of the surface, and one attack on the inhibitor.", "known_errors": "Such calculations failed our test of whether they predict a measured selectivity. A kinetic rule, which we fixed beforehand, turned their energies into a call of growth on one surface, on the other, or with no selectivity. It was right for 22 of 50 published cases (44%), where always saying “no selectivity” is right for 25. Of the 25 selective cases it got 6 and had 3 backwards, and it called 9 of the other 25 selective. Where all the functionals agreed it was right for 19 of 38. On 24 further cases it got 11, as does that same guess. This tests the slabs, the energies and that rule together, and says nothing of any one energy's accuracy. The simpler comparisons of rates that are given here weren't tested themselves, and neither they nor the methods' agreement should be read as a forecast of whether or where a film grows. Each surface is one small, ideal patch, which is taken to stay as it is. A rate is that of the most reactive site that was found, however scarce, so a face with few such sites can seem as reactive as one with many. Steps, grain boundaries, dirt, later reactions, the precursor's decomposition in the gas and the growth of nuclei are left out, so a ratio of first steps' rates isn't a film's selectivity. This method's transition states missed our check against measurements: r²SCAN+rVV10 put 18 of 19, mostly of small molecules on silicon and metals, lower against the gas than experiments do, and was off by 0.38 eV on average (76% of their mean size, or 3.7 decades in a rate at 250 °C), and rev-vdW-DF2 by 0.30 eV (59%). A second check judged r²SCAN+rVV10's mean errors by pass marks that we fixed beforehand. Its measurements are mostly of small molecules, and its desorptions mostly of weakly bound ones, near 200 K. The 55 free-energy barriers to desorption from metals were 22% off, mostly too high, which passes, but is no better than guessing one value for all (rev-vdW-DF2 was 30% off, mostly too low, and misses). Without Au and Ag r²SCAN+rVV10's error is 32%, which would miss. The 31 on bare oxides and graphite were 18% off, which passes (rev-vdW-DF2 was 29% off, and misses). The 20 prefactors of desorption were 1.5 decades off, mostly too high, which only just passes, but is no better than guessing one value for all. The 16 free-energy barriers to a first reaction on metals were 26% off, mostly too low, which misses (rev-vdW-DF2 was 26% off, mostly too low, and misses). The 14 free-energy barriers to a layer's decomposition on metals were 51% off, mostly too high, which misses, and is no better than guessing one value for all (rev-vdW-DF2 was 50% off, and misses). The worst was four times too high, in a perfect layer that left its fragments no free site, and 3 more layers gave no value. The 10 chances that a precursor reacts at a collision were 4.2 decades off, too high in 8, which misses, and is no better than guessing one value for all (rev-vdW-DF2 was 4.0 decades off, too high in 8, and misses). About half of those references are our estimates from the dose that saturates a face, whereas the calculation is for its best site. The 12 chances that H₂ or CH₄ reacts at a collision with a metal were 1.6 decades off, too high in 12, which passes (rev-vdW-DF2 was 1.0 decades off, too high in 10, and passes). The 43 full layers' densities were 27% off, which misses. On metals the outcome was right for 42 of 43 molecules that react on heating, and 18 of 27 that leave whole, which misses. Another 5 of its slowest cases hadn't ended. No rate was checked for a precursor of Mo, Ru or Hf, on a native oxide, or for any precursor on a layer.", "definitions": "Energies are electronic ones, in eV, with no zero-point term. A binding energy, a top and a reaction energy count from the surface and the molecule apart, and are negative where they lie lower. A reaction's top is its highest saddle, or what stands in for one, and its products may lie higher still. Its barrier is that top above the whole molecule's bound state, as it's given. No barrier was searched between that state and the gas or a path's start, so the desorption barrier is taken as the binding's size. A reaction's values are those of the site where its path was followed, and its product may lie lower at another. A table of the fastest reaction's rates takes each method's own fastest at each temperature. But on a layer each reaction's way in from the gas was followed too, and gives the top where it's the harder step. A layer's loss counts from the intact layer, with any co-reactant apart. It's that of one of the better-held molecules, so a weaker one may go sooner, and the last ones later. A method that has no value for it is given r²SCAN+rVV10's in the fates. Those and the uptakes are a freshly dosed layer's, before any co-reactant. A star marks what is bound to the surface, and ·H a molecule or ligand that has taken up a hydrogen.", "rates": {"about": "Rates are by transition-state theory, from each named method's energies on r²SCAN+rVV10's structures, with a value for each temperature. The spread is the range of the methods' logarithms. rev-vdW-DF2 and optB88-vdW are close kin, so their agreement shows little. Gases are ideal, with their translation, rigid rotation, symmetry number and spin. Calculated vibrations are r²SCAN+rVV10's harmonic ones, of the whole molecule and of the surface's light atoms that it engages. A small imaginary one counts as real, and any under 50 cm⁻¹ is raised to that. Vibrations from the clean face are r²SCAN+rVV10's harmonic ones for the same sort of state without the inhibitor, so they leave out any entropy that crowding takes. Estimated vibrations come from a rule of ours, which turns a gas's rigid motions into soft vibrations and is fitted to calculated ones, so their prefactors are only typical ones. On 919 calculated states, most of them outside that fit, it misses the free energy's thermal part by 12% on average (about 13-fold in a rate at 280 °C), and by far more with bulky ligands, so it's shifted to match a like calculated state where there is one. Every site is taken to cover 0.2 nm², to match the calculated one, to ignore its neighbours and to trap each molecule that strikes it while it's empty. Desorption follows from that by detailed balance. “At once” marks a constant over kT/h, about 10¹³ s⁻¹, where this theory fails and no spread is given. A reaction's rate is how fast an unreacted site is converted for good, if that were its only reaction. A product can fall back until its by-product leaves, or until a further step uses it up, which is assumed to take a second. Only the time that a site spends unreacted is counted, so a rate can exceed that step's. A reaction with no barrier, whose product lies below the bound molecule, is taken straight from the gas, with no wait as that molecule, so its rate is an upper limit. A layer's group that leaves as a molecule counts as lost only once it's in the gas. An H atom that splits off an arriving molecule on a metal is assumed not to return. The rate includes the wait for a molecule, so it can't exceed the collisions, and methods that all reach that limit may still differ on the barrier. Tunnelling, other conformers and a weakly bound molecule's free gliding are left out, so the spread isn't the whole error. These are single steps on an ideal face, and not rates of growth.", "celsius": [250, 400, 550], "pressures_Pa": {"precursor": 10, "inhibitor": 100, "co-reactant": 100}}, "surfaces": {"Mo(110)": {"is": "bare Mo(110)", "work_function_eV": {"r²SCAN+rVV10": 4.74}}, "TiO₂": {"is": "amorphous TiO₂ with 4.1 OH per nm²", "note": "This is one patch of 1.5 nm² of one glass, whose sites differ from each other and from other patches'. It has a hollow about 5 Å deep. In r²SCAN+rVV10 its three water molecules gain 1.35, 1.05 and 0.44 eV in turn, so the last is too weakly bound to stay even in moist air, and the second would probably desorb in a hot, dry reactor.", "slab's_band_edges_from_the_vacuum_eV": {"r²SCAN+rVV10": {"highest_filled": -7.82, "lowest_empty": -4.6}, "HSE06-D3(BJ)": {"highest_filled": -8.55, "lowest_empty": -4.15}}}}, "precursor_on_the_clean_surfaces": {"Mo(110)": {"doubts": ["Some of these results are doubtful; see the notes after them."], "whole_molecule": {"held_by": "4 bonds between its Mo and the face's Mo and 8 bonds between its Cl and the face's Mo", "shortest_distances_Å": {"its Mo to the face's Mo": 2.58, "its Cl to the face's Mo": 2.41}, "its_most_stretched_bond": "Mo–Cl, by 16%", "bader_charge_of_the_bound_molecule_e": -1.8, "binding_energy_eV": {"r²SCAN+rVV10": -6.78, "rev-vdW-DF2": -6.31, "optB88-vdW": -6.23, "spread": "0.55 eV (8%)"}, "vibrations": "calculated", "desorption": {"log10_prefactor_per_second_at_400_C": 17.4, "log10_rate_constant_per_second": {"r²SCAN+rVV10": [-46.6, -32.3, -23.3], "rev-vdW-DF2": [-42.0, -28.8, -20.4], "optB88-vdW": [-41.3, -28.2, -19.9], "spread": [5.3, 4.1, 3.4]}}}, "fastest_reaction_by_r²SCAN+rVV10_at_400_C": {"equation": "MoCl₅ → MoCl₄* + Cl*", "doubts": ["Some of these results are doubtful; see the notes after them."], "sort": "scission of its Mo–Cl bond", "bader_charge_of_the_gas's_atoms_at_its_end_e": -2.19, "reaction_energy_eV": {"r²SCAN+rVV10": -7.56, "rev-vdW-DF2": -6.98, "optB88-vdW": -6.85, "spread": "0.71 eV (9%)"}, "vibrations": "calculated", "notes_on_the_results": {"doubts": ["No barrier was found on the path to its product, so its rate is an upper limit."]}}, "notes_on_the_results": {"doubts": ["The search for poses also met a reacted state (MoCl₅ → MoCl₃* + Cl* + Cl*) at about -7.7 eV in r²SCAN+rVV10, below the bound molecule and every product on the surface that is given. No path to it is given, so the molecule may be held more firmly than these values and rates suggest."]}}, "TiO₂": {"cell": "1.46 nm², 117 atoms before the gas, 1×1 k-points and 540 eV", "doubts": ["Some of these results are doubtful; see the notes after them."], "whole_molecule": {"held_by": "1 bond between its Mo and the face's O, 2 bonds between its Cl and the face's Ti and 1 hydrogen bond between its Cl and the face's H", "shortest_distances_Å": {"its Mo to the face's O": 1.76, "its Cl to the face's Ti": 2.46, "its Cl to the face's H": 2.37}, "its_most_stretched_bond": "Mo–Cl, by 19%", "bader_charge_of_the_bound_molecule_e": -0.45, "binding_energy_eV": {"r²SCAN+rVV10": -1.52, "rev-vdW-DF2": -1.21, "optB88-vdW": -1.39, "HSE06-D3(BJ)": -1.62, "spread": "0.41 eV (27%)"}, "vibrations": "calculated", "desorption": {"log10_prefactor_per_second_at_400_C": 18.1, "log10_rate_constant_per_second": {"r²SCAN+rVV10": [4.8, 7.8, 9.6], "rev-vdW-DF2": [7.8, 10.1, 11.5], "optB88-vdW": [6.0, 8.7, 10.4], "HSE06-D3(BJ)": [3.8, 7.0, 9.0], "spread": [4.0, 3.1, 2.5]}}}, "fastest_reaction_by_r²SCAN+rVV10_at_400_C": {"equation": "O–H* + MoCl₅ → O–MoCl₄* + HCl", "sort": "exchange of its Cl with the face's O–H", "lengths_at_its_top_Å": {"O–H, parting": 1.07, "H–Cl, forming": 1.72, "Mo–O, forming": 1.89}, "reaction_energy_with_the_by_product_in_the_gas_eV": {"r²SCAN+rVV10": -1.39, "rev-vdW-DF2": -1.15, "optB88-vdW": -1.32, "HSE06-D3(BJ)": -1.6, "spread": "0.45 eV (32%)"}, "desorption_barrier_of_the_by_product_eV": {"r²SCAN+rVV10": 0.44, "rev-vdW-DF2": 0.35, "optB88-vdW": 0.41, "HSE06-D3(BJ)": 0.4, "spread": "0.09 eV (20%)"}, "vibrations": "calculated and estimated"}, "other_reactions": [{"equation": "MoCl₅ → MoCl₄* + Cl*, with one of the face's O pulled off it and onto the Mo", "r²SCAN+rVV10": {"reaction_energy_eV": -2.03}, "notes_on_the_results": {"doubts": ["At 400 °C its product mostly falls back."]}}], "notes_on_the_results": {"doubts": ["One of the face's protons moved to, or well towards, another atom under the bound molecule. The binding includes that, and no barrier to it was searched for.", "D3's coefficients for Mo switch near these structures, by a step of about 0.08 eV for each such atom, so HSE06-D3(BJ)'s values are less sure."]}}}, "inhibitor_on_the_clean_surfaces": {"Mo(110)": {"whole_molecule": {"held_by": "1 bond between its N and the face's Mo", "shortest_distances_Å": {"its N to the face's Mo": 2.45}, "its_most_stretched_bond": "Si–N, by 5%", "bader_charge_of_the_bound_molecule_e": -0.12, "binding_energy_eV": {"r²SCAN+rVV10": -1.33, "rev-vdW-DF2": -1.1, "optB88-vdW": -1.15, "spread": "0.23 eV (17%)"}, "vibrations": "calculated", "desorption": {"log10_prefactor_per_second_at_400_C": 18.3, "log10_rate_constant_per_second": {"r²SCAN+rVV10": [6.1, 8.9, 10.6], "rev-vdW-DF2": [8.4, 10.6, 12.0], "optB88-vdW": [7.9, 10.3, 11.7], "spread": [2.3, 1.7, 1.4]}}}, "fastest_reaction_by_r²SCAN+rVV10_at_400_C": {"equation": "SiMe₃(NMe₂) → C₅H₁₄NSi* + H*, by C–H scission", "doubts": ["Some of these results are doubtful; see the notes after them."], "sort": "scission of one of its C–H bonds", "lengths_at_its_top_Å": {"C–H, parting": 1.43}, "bader_charge_of_the_gas's_atoms_at_its_end_e": -1.11, "reaction_energy_eV": {"r²SCAN+rVV10": -2.35, "rev-vdW-DF2": -2.03, "optB88-vdW": -1.97, "spread": "0.38 eV (16%)"}, "vibrations": "calculated", "log10_prefactor_per_second_at_400_C": 12.0, "notes_on_the_results": {"doubts": ["By r²SCAN+rVV10 at 400 °C its H could return within a second, so its rate holds only if that H is carried off.", "Its reaction energy is that of a lower form of the product, to which no way was calculated."]}}, "other_reactions": [{"equation": "SiMe₃(NMe₂) → SiC₄H₁₂N* + CH₃*", "doubts": ["Some of these results are doubtful; see the notes after them."], "r²SCAN+rVV10": {"reaction_energy_eV": -2.36}, "notes_on_the_results": {"doubts": ["At 400 °C its product mostly falls back.", "Its reaction energy is that of a lower form of the product, to which no way was calculated."]}}, {"equation": "SiMe₃(NMe₂) → SiMe₃* + NMe₂*", "doubts": ["Some of these results are doubtful; see the notes after them."], "r²SCAN+rVV10": {"reaction_energy_eV": -2.42}, "notes_on_the_results": {"doubts": ["No path was found.", "On its path the molecule comes near its periodic image, so the values include that contact."]}}]}, "TiO₂": {"cell": "1.46 nm², 117 atoms before the gas, 1×1 k-points and 540 eV", "whole_molecule": {"held_by": "1 bond between its N and the face's Ti", "shortest_distances_Å": {"its N to the face's Ti": 2.36}, "its_most_stretched_bond": "Si–N, by 5%", "bader_charge_of_the_bound_molecule_e": 0.12, "binding_energy_eV": {"r²SCAN+rVV10": -1.22, "rev-vdW-DF2": -0.99, "optB88-vdW": -1.27, "HSE06-D3(BJ)": -1.28, "ωB97M-V": -1.29, "spread": "0.30 eV (25%)"}, "vibrations": "calculated", "desorption": {"log10_prefactor_per_second_at_400_C": 18.8, "log10_rate_constant_per_second": {"r²SCAN+rVV10": [8.7, 11.0, 12.4], "rev-vdW-DF2": [10.9, 12.7, "at once"], "optB88-vdW": [8.3, 10.7, 12.1], "HSE06-D3(BJ)": [8.2, 10.6, 12.0], "ωB97M-V": [8.1, 10.5, 12.0], "spread": [2.8, 2.2, null]}}}, "fastest_reaction_by_r²SCAN+rVV10_at_400_C": {"equation": "O–H* + SiMe₃(NMe₂) → O–SiMe₃* + HNMe₂", "sort": "exchange of its NMe₂ with the face's O–H", "lengths_at_its_top_Å": {"O–H, parting": 1.97, "H–N, forming": 1.02, "Si–O, forming": 2.14}, "reaction_energy_with_the_by_product_in_the_gas_eV": {"r²SCAN+rVV10": -1.23, "rev-vdW-DF2": -1.14, "optB88-vdW": -1.32, "HSE06-D3(BJ)": -1.38, "spread": "0.24 eV (20%)"}, "desorption_barrier_of_the_by_product_eV": {"r²SCAN+rVV10": 0.4, "rev-vdW-DF2": 0.32, "optB88-vdW": 0.45, "HSE06-D3(BJ)": 0.39, "spread": "0.13 eV (32%)"}, "vibrations": "calculated", "log10_prefactor_per_second_at_400_C": 12.6}, "other_reactions": [{"equation": "SiMe₃(NMe₂) → SiC₅H₁₅N(H)*, with what it took from the face in brackets", "r²SCAN+rVV10": {"reaction_energy_eV": -1.56}, "notes_on_the_results": {"doubts": ["No barrier was found.", "At 400 °C its product mostly falls back."]}}, {"equation": "SiMe₃(NMe₂) → SiMe₃* + NMe₂*", "doubts": ["Some of these results are doubtful; see the notes after them."], "r²SCAN+rVV10": {"reaction_energy_eV": -1.31}, "notes_on_the_results": {"doubts": ["At 400 °C its product mostly falls back.", "Its reaction energy is that of a lower form of the product, to which no way was calculated."]}}]}}, "inhibitor_layers": {"Mo(110)": {"form": "a layer of SiC₅H₁₄N from SiMe₃(NMe₂), held by C–Mo and N–Mo bonds (SiMe₃(NMe₂) → SiC₅H₁₄N* + ½ H₂)", "molecules_in_the_cell": 3, "molecules_per_nm2": 2.0, "height_Å": 5.5, "bonds_to_the_face": {"C–Mo": {"for_each_molecule": 2.3, "mean_Å": 2.36}, "N–Mo": {"for_each_molecule": 1.0, "mean_Å": 2.44}}, "share_of_the_face_hidden_from_above": 0.82, "widest_opening_from_above_Å": 1.9, "widest_opening_with_one_missing_Å": 7.2, "energy_of_adding_the_first_eV": {"r²SCAN+rVV10": -1.64, "rev-vdW-DF2": -1.46, "optB88-vdW": -1.42, "spread": "0.22 eV (13%)"}, "loss_by_heat": {"equation": "C₅H₁₄NSi* → CH₂* + C₄H₁₂NSi*", "doubts": ["Only the scission of one of each molecule's Si–C bonds was searched. Its other bonds may part far sooner.", "Some of these results are doubtful; see the notes after them."], "reaction_energy_eV": {"r²SCAN+rVV10": -0.34, "rev-vdW-DF2": -0.27, "optB88-vdW": -0.13, "spread": "0.21 eV (62%)"}, "vibrations": "calculated and estimated", "log10_rate_of_crossing_its_top_per_molecule_per_second": {"r²SCAN+rVV10": [10.1, 10.6, 11.0], "rev-vdW-DF2": [10.3, 10.8, 11.1], "optB88-vdW": [9.4, 10.1, 10.5], "spread": [0.9, 0.7, 0.6]}, "notes_on_the_results": {"doubts": ["By r²SCAN+rVV10 at 400 °C its product mostly falls back, so its rate of crossing is an upper limit on its decomposing by this path.", "In C₅H₁₄NSi* → CH₂* + C₄H₁₂NSi* nothing was followed to the gas. Its products lie where the path ended, which may be far above their lowest places. So the molecule may decompose nearly as fast as it crosses that top."]}}, "loss_by_H₂": {"equation": "C₅H₁₄NSi* + H₂ → SiMe₃(NMe₂) + H*", "doubts": ["Some of these results are doubtful; see the notes after them."], "reaction_energy_with_the_by_product_in_the_gas_eV": {"r²SCAN+rVV10": 0.46, "rev-vdW-DF2": 0.46, "optB88-vdW": 0.58, "spread": "0.12 eV (26%)"}, "vibrations": "calculated", "notes_on_the_results": {"doubts": ["Its path passes through a minimum at -1.47 eV in r²SCAN+rVV10, and its rate includes the wait there, with another state's vibrations standing in for that minimum's.", "This is of H₂'s binding. The bound molecule has a bond far longer than in the gas (H–H, by 25%), so it's only loosely called whole.", "The layer is crowded, in that its weakest molecule gains 0.4 eV less than a lone one in r²SCAN+rVV10. Any one molecule's loss can relieve that, so a fast loss may only thin the layer."]}}}, "TiO₂": {"form": "a layer of SiC₃H₉ from SiMe₃(NMe₂), held by Si–O bonds, in place of some of the face's H (SiMe₃(NMe₂) + H* → SiC₃H₉* + C₂H₇N)", "molecules_in_the_cell": 5, "molecules_per_nm2": 3.4, "height_Å": 3.5, "bonds_to_the_face": {"Si–O": {"for_each_molecule": 1.0, "mean_Å": 1.67}}, "share_of_the_face_hidden_from_above": 0.91, "widest_opening_from_above_Å": 1.5, "widest_opening_with_one_missing_Å": 3.0, "face's_protons_left_in_the_cell": {"O–H": 1}, "energy_of_adding_the_first_eV": {"r²SCAN+rVV10": -1.23, "rev-vdW-DF2": -1.14, "optB88-vdW": -1.32, "HSE06-D3(BJ)": -1.38, "ωB97M-V": -1.24, "spread": "0.24 eV (20%)"}, "loss_by_H₂": {"equation": "C₃H₉OSi* + H₂ → C₃H₁₀OSi + H*", "reaction_energy_with_the_by_product_in_the_gas_eV": {"r²SCAN+rVV10": 2.17, "rev-vdW-DF2": 2.12, "optB88-vdW": 2.36, "HSE06-D3(BJ)": 2.15, "ωB97M-V": 2.05, "spread": "0.31 eV (14%)"}, "vibrations": "calculated"}}}, "precursor_on_a_full_layer": {"TiO₂": {"cell": "1.46 nm², with 177 atoms in the slab and its layer, 1×1 k-points and a cutoff of 540 eV", "not_searched": ["The layer leaves no site for exchange of its Cl with the face's O–H."], "whole_molecule": {"held_by": "no bond or hydrogen bond, going by distances", "shortest_distances_Å": {"its Cl to an inhibitor's H": 2.85}, "height_of_its_Mo_above_the_undisturbed_layer's_highest_heavy_atom_Å": 1.0, "bader_charge_of_the_bound_molecule_e": -0.01, "binding_energy_eV": {"r²SCAN+rVV10": -0.52, "rev-vdW-DF2": -0.5, "optB88-vdW": -0.71, "HSE06-D3(BJ)": -0.66, "spread": "0.21 eV (40%)"}, "vibrations": "estimated", "desorption": {"log10_rate_constant_per_second": {"r²SCAN+rVV10": [12.9, "at once", "at once"], "rev-vdW-DF2": ["at once", "at once", "at once"], "optB88-vdW": [11.1, 12.3, 13.1], "HSE06-D3(BJ)": [11.6, 12.7, "at once"]}}}, "fastest_reaction_by_r²SCAN+rVV10_at_400_C": {"equation": "O–[C₃H₉Si]* + MoCl₅ → O–MoCl₄* + [C₃H₉Si]Cl, where the inhibitor's group is in square brackets", "doubts": ["Some of these results are doubtful; see the notes after them."], "sort": "an attack across the Si–O bond that anchors the inhibitor", "lengths_at_its_top_Å": {"Si–O, parting": 1.94, "Si–Cl, forming": 2.47, "Mo–O, forming": 1.74}, "reaction_energy_with_the_by_product_in_the_gas_eV": {"r²SCAN+rVV10": -0.49, "rev-vdW-DF2": -0.36, "optB88-vdW": -0.38, "HSE06-D3(BJ)": -0.59, "spread": "0.23 eV (47%)"}, "desorption_barrier_of_the_by_product_eV": "The products lie under 0.1 eV higher apart than where the path ended, which may be a strained state.", "vibrations": "calculated and estimated", "log10_prefactor_per_second_at_400_C": 11.5, "notes_on_the_results": {"doubts": ["Its saddle wasn't followed down to the reactants and the products.", "The search drew one of the face's own O atoms 2.4 Å up, and the energies include that. No barrier to that was calculated.", "Other bonds changed too, or an inhibitor was pushed up, and the energies include that."]}}}}, "precursor_on_a_layer_with_one_molecule_missing": {"Mo(110)": {"note": "These take the layer as given, though r²SCAN+rVV10 doesn't show it to stay at 250 or 400 or 550 °C.", "cell": "1.54 nm², with 130 atoms in the slab and its layer, 2×2 k-points and a cutoff of 510 eV", "not_searched": ["No further reaction was searched, since in the learned potential the precursor reacts freely with the face itself."], "whole_molecule": {"held_by": "bonding of its Mo to the face's Mo and bonding of its Cl to the face's Mo", "shortest_distances_Å": {"its Cl to the face's Mo": 2.45, "its Mo to the face's Mo": 2.63}, "height_of_its_Mo_above_the_undisturbed_layer's_highest_heavy_atom_Å": -2.5, "bader_charge_of_the_bound_molecule_e": -1.97, "binding_energy_eV": {"r²SCAN+rVV10": -7.35, "rev-vdW-DF2": -6.75, "optB88-vdW": -6.74, "spread": "0.61 eV (8%)"}, "vibrations": "estimated", "desorption": {"log10_prefactor_per_second_at_400_C": 18.1, "log10_rate_constant_per_second": {"r²SCAN+rVV10": [-51.4, -35.9, -26.1], "rev-vdW-DF2": [-45.7, -31.4, -22.4], "optB88-vdW": [-45.6, -31.4, -22.4], "spread": [5.8, 4.5, 3.7]}}}, "fastest_reaction_by_r²SCAN+rVV10_at_400_C": {"equation": "MoCl₅ → MoCl₄* + Cl*", "doubts": ["Some of these results are doubtful; see the notes after them."], "sort": "scission of its Mo–Cl bond", "reaction_energy_eV": {"r²SCAN+rVV10": -7.4, "rev-vdW-DF2": -6.86, "optB88-vdW": -6.82, "spread": "0.58 eV (8%)"}, "vibrations": "from the clean face and estimated", "notes_on_the_results": {"doubts": ["No barrier was found on the path to its product, so its rate is an upper limit.", "That nothing hinders its way from the gas is the learned potential's finding alone."]}}, "other_reactions": [{"equation": "MoCl₅ → its products* (Mo–Cl parted)", "doubts": ["Some of these results are doubtful; see the notes after them."], "r²SCAN+rVV10": {"reaction_energy_eV": -7.59}, "notes_on_the_results": {"doubts": ["No barrier was found.", "That nothing hinders its way from the gas is the learned potential's finding alone."]}}]}, "TiO₂": {"cell": "1.46 nm², with 165 atoms in the slab and its layer, 1×1 k-points and a cutoff of 540 eV", "doubts": ["Some of these results are doubtful; see the notes after them."], "whole_molecule": {"held_by": "bonding of its Mo to the face's O and hydrogen bonding of its Cl to the face's H", "shortest_distances_Å": {"its Cl to the face's H": 2.55, "its Mo to the face's O": 2.25}, "height_of_its_Mo_above_the_undisturbed_layer's_highest_heavy_atom_Å": -1.3, "bader_charge_of_the_bound_molecule_e": -0.12, "binding_energy_eV": {"r²SCAN+rVV10": -0.94, "rev-vdW-DF2": -0.75, "optB88-vdW": -1.03, "HSE06-D3(BJ)": -1.06, "spread": "0.31 eV (33%)"}, "vibrations": "estimated", "desorption": {"log10_prefactor_per_second_at_400_C": 18.6, "log10_rate_constant_per_second": {"r²SCAN+rVV10": [10.4, 12.2, "at once"], "rev-vdW-DF2": [12.2, "at once", "at once"], "optB88-vdW": [9.5, 11.5, 12.8], "HSE06-D3(BJ)": [9.2, 11.3, 12.6], "spread": [3.0, null, null]}}}, "other_reactions": [{"equation": "O–H* + MoCl₅ → O–MoCl₄* + HCl", "doubts": ["Some of these results are doubtful; see the notes after them."], "r²SCAN+rVV10": {"reaction_energy_with_the_by_product_in_the_gas_eV": -1.24}, "notes_on_the_results": {"doubts": ["Other bonds changed too, or an inhibitor was pushed up, and the energies include that."]}}], "notes_on_the_results": {"doubts": ["D3's coefficients for Mo switch near these structures, by a step of about 0.12 eV for each such atom, so HSE06-D3(BJ)'s values are less sure."]}}}, "comparison": {"about": "These are calculated steps on ideal slabs, and no forecast of whether or where a film grows, even where the methods agree. A rule that we built on such steps called 22 of 50 published cases of selective deposition rightly (44%), where always saying “no selectivity” gets 25. What follows comes from the same states as the rates above. The precursor's uptake is how often an empty site gains it for at least a second. Where the bound molecule stays that long, every collision is assumed to count, less any that a calculated saddle before that state turns back. Otherwise it's the collisions times the chance of its likeliest reaction that leaves its central atom there. It has a range where a product can fall back or carry that atom off, or where the whole molecule, if it ignored its neighbours, would fill most sites but leaves within a second, as the further step that uses that state up takes a second or no time. Where r²SCAN+rVV10 has a by-product leave within that second, its calculated exit is the further step, and gives no range. By our own criterion the inhibitor stays where a lone molecule takes the layer's form within 100 s at 100 Pa, and then can't return to the gas within a second. A form that loses an H to a metal, or an acidic one to a bare metallic nitride's N or a metal's adsorbed O (whose hop to the metal is assumed), stays instead unless it's over 0.2 eV uphill in free energy, with that H adsorbed or gone as H₂ at 0.1 Pa, and always where we lack the H's energy. The layer is then taken to be complete, unless heat removes one of its molecules, or takes one over the top of a scission on a metal (other than a β hydrogen's), within a second, which may only thin it, and the precursor then has no rate. Nor has it where a form that wouldn't last crosses such a top, or loses one of two fragments other than H, sooner than it returns to the gas. Otherwise, where no form stays the surface is taken to be clean, though a few molecules may still break there, and where only another form does, whose layer wasn't calculated, the precursor has no rate. A layer is full by our own cut-off on what a further molecule gains, and a missing molecule's site is as it was before the inhibitor came. Further bonds, cross-links and reactions of a molecule's leftover ligands are left out, and only a few sorts of loss were searched. A form that has given off a by-product is assumed not to return, though on a hydroxylated oxide it might, by taking a neighbouring OH's proton.", "the_inhibitor's_fate": {"Mo(110)": {"note": "These leave out a possible way of decomposing, which wasn't searched.", "r²SCAN+rVV10": ["thins or decomposes", "thins or decomposes", "thins or decomposes"], "rev-vdW-DF2": ["thins or decomposes", "thins or decomposes", "thins or decomposes"], "optB88-vdW": ["thins or decomposes", "thins or decomposes", "thins or decomposes"]}, "TiO₂": {"note": "These leave out its decomposition, which has no calculated rate.", "r²SCAN+rVV10": ["stays", "stays", "stays"], "rev-vdW-DF2": ["stays", "stays", "stays"], "optB88-vdW": ["stays", "stays", "stays"], "HSE06-D3(BJ)": ["stays", "stays", "stays"]}}, "log10_of_the_precursor's_uptake_on_Mo(110)_over_that_on_TiO₂": {"without the inhibitor": {"r²SCAN+rVV10": [0.0, 0.4], "rev-vdW-DF2": [0.3, "0.0 to 1.2", "0.1 to 1.9"], "optB88-vdW": [0.0, 0.2, 0.8]}}, "at_400_C": {"without the inhibitor": "By r²SCAN+rVV10, on Mo(110) the precursor binds by 6.8 eV and stays, and is assumed to be taken up at every collision, which is an upper limit, as any barrier on its way in is left out. On TiO₂ the precursor is taken up by reacting (O–H* + MoCl₅ → O–MoCl₄* + HCl), at about 10^4 s⁻¹. Its calculated uptake is within tenfold on the two by r²SCAN+rVV10 and optB88-vdW, but left undecided between the two by rev-vdW-DF2. It's over 1 s⁻¹ on both by all 3 methods."}}, "run_times": {"about": "Measured hours of all the calculations that this pair draws on, most of which other records share. A card is a GPU.", "programs": ["dft", "dft", "PET-MAD-S 1.6.0", "simple-dftd3 1.7"], "r²SCAN+rVV10": {"core_hours": 1855.27}, "rev-vdW-DF2": {"core_hours": 139.36}, "optB88-vdW": {"core_hours": 132.4}, "HSE06-D3(BJ)": {"core_hours": 66.93, "card_hours": 0.22}, "ωB97M-V": {"core_hours": 44.83, "card_hours": 0.25}, "searches, and other runs": {"core_hours": 601.91, "card_hours": 0.29}}}